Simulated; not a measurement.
{"formula": "Mg2SiO4", "space_group": "Pnma", "property": "the elastic constants, and the bulk, shear and Young's moduli", "method": {"name": "small strains, starting from the crystal as relaxed in SCAN", "program": "VASP 6.6.1", "run_in": "SCAN", "as_run": ["VASP strained the relaxed crystal, in SCAN."], "in_general": "The cell is strained slightly along each independent direction, its atoms are relaxed, and the elastic constants are read from the stresses, in the ground state's own method and magnetic order. The moduli are Hill's means for a dense polycrystal at 0 K. They say how a perfect crystal gives at first, and nothing of when it yields or breaks. Our DFT code, VASP or ABINIT gives the forces and stresses, and our own scripts fit the constants to them. Outside our DFT code they also relax the atoms, and they correct VASP's stress for its cutoff."}, "notes": ["VASP strained the relaxed crystal, in SCAN."], "caution": "Some of these results are doubtful; see the notes after them.", "values": {"bulk_modulus_in_GPa": null, "shear_modulus_in_GPa": null, "Young's_modulus_in_GPa": null}, "structure": {"cell": {"a": 10.146, "b": 5.946, "c": 4.736}, "sites": [["Mg", "4a", 0, 0, 0], ["Mg", "4c", 0.2234, 0.25, 0.492], ["Si", "4c", 0.4061, 0.25, 0.9267], ["O", "4c", 0.0537, 0.25, 0.7218], ["O", "4c", 0.408, 0.25, 0.2671], ["O", "8d", 0.163, 0.532, 0.2767]], "relaxed_in": "SCAN", "starting_structure": "a measured one from the Crystallography Open Database"}, "notes_on_the_results": {"notes": ["Stiffness: no reliable result. Two cells with opposite strains lie on average 0.09 meV per atom lower than they would if their stress were linear in the strain, so the stresses give no reliable elastic constants. That happens where the atoms are about to shift off their places, and any strain of that kind tips them.", "A linear fit to the stresses all the same gives, in GPa, C₁₁ = 211, C₁₂ = 76.5, C₁₃ = 73.2, C₂₂ = 248, C₂₃ = 74.1, C₃₃ = 338, C₄₄ = 86.8, C₅₅ = 86.1, C₆₆ = 77.5 (atoms relaxed under strains of about 1%, x along a and y in the plane of a and b). Hill's mean of those gives a bulk modulus of 136 GPa and a shear modulus of 87.1 GPa. These numbers may be far off, and don't count as results."]}, "run_times": {"this_calculation": ["The learned potential PET-OMat, finite-difference Hessian to precondition DFT's relaxation, 7 runs (28 atoms): 10 to 18 s each on 4 vCPUs (AMD EPYC), summing to 1.9 min.", "VASP, SCAN relaxation in a fixed cell for the elastic constants, 7 runs (28 atoms, 90 k-points): from 5.1 min (3 steps) to 10 min (4 steps) on 16 vCPUs, summing to 56 min.", "Together these used 15 vCPU-hours."]}}